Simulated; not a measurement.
{"formula": "Na2LiAlH6", "space_group": "Fm-3m", "property": "elastic stiffness", "method": {"name": "r²SCAN, from the stresses under strains of about 1% with the atoms relaxed, at 0 K", "program": "dft", "known_error": "In our tests of r²SCAN on semiconductors and insulators without moments, the bulk modulus was typically 6% from the measured one (167 crystals), and the shear modulus 4%, mostly too high (57)."}, "notes": ["The constants are the independent ones, in Voigt's notation.", "The first three moduli are a polycrystal's, as Hill's means of Reuss's and Voigt's bounds, and they give the sound speeds and the Debye temperature. The hydrostatic bulk modulus is a single crystal's, in the limit of zero pressure. The minimum conductivity is Cahill's estimate of what vibrations alone would carry in the same solid fully disordered, at high temperature, and isn't the crystal's.", "An elastically stable crystal can still have unstable vibrations.", "The remaining notes are on the crystal's structure and ground state.", "The gap in r²SCAN is typically 20 to 30% too narrow, by our tests."], "structure": {"cell": {"a": 7.29}, "sites": [["Na", "8c", 0.25, 0.25, 0.25], ["Li", "4a", 0, 0, 0], ["Al", "4b", 0.5, 0.5, 0.5], ["H", "24e", 0.2617, 0, 0]], "relaxed_in": "r²SCAN", "starting_structure": "a calculated one from the Materials Project"}, "values": {"bulk_modulus_GPa": 37.0, "shear_modulus_GPa": 31.3, "young_modulus_GPa": 73.2, "poisson_ratio": 0.17, "elastically_stable": true, "elastic_constants_GPa": {"C11": 70.5, "C12": 20.3, "C44": 36.2}, "density_g_per_cm3": 1.47, "hydrostatic_bulk_modulus_GPa": 37.0, "bulk_modulus_bounds_GPa": [37.0, 37.0], "shear_modulus_bounds_GPa": [30.8, 31.8], "universal_anisotropy_index": 0.15, "bulk_over_shear_modulus": 1.18, "young_moduli_along_x_y_z_GPa": [61.4, 61.4, 61.4], "linear_compressibilities_along_x_y_z_per_TPa": [9.0, 9.0, 9.0], "longitudinal_sound_speed_km_per_s": 7.31, "transverse_sound_speed_km_per_s": 4.61, "mean_sound_speed_km_per_s": 5.07, "debye_temperature_K": 708, "minimum_lattice_thermal_conductivity_W_per_m_K": 2.0}, "measured": ["Measured: density 1.405 g/cm³."], "ground_state": {"method": "r²SCAN", "program": "dft", "energy_above_hull_meV_per_atom": 0, "magnetic_order": "none"}, "run_times": {"this_property": ["r²SCAN relaxation in a fixed cell for the elastic constants (10 atoms, 6×6×6 k-mesh, 3 steps): 6 s on 4 vCPUs (Intel Xeon 6975P-C).", "r²SCAN relaxation in a fixed cell for the elastic constants (10 atoms, 6×6×6 k-mesh, 3 steps): 6 s on 16 vCPUs (Intel Xeon).", "Together these used 2.0 vCPU-minutes."]}}